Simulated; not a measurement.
{"formula": "Ag2Nb4O11", "space_group": "R-3c", "property": "large polarons", "method": {"name": "r²SCAN, by Fröhlich's model and Feynman's solution of it, from the band masses, the Born charges and the vibrations at Γ", "program": "dft", "known_error": "In our tests on six simple semiconductors and halides, the electrons' coupling lay within 20% of the value that follows from measurements in five (listed by Devreese, arXiv:cond-mat/0004497) and was half of it in CuCl (whose measured phonon we took from memory), and holes, edges of d or f bands and compounds of Pb, Bi or Po weren't tested."}, "notes": ["The remaining notes are on the crystal's structure and ground state.", "A measured crystal that otherwise matches it is reported with a distortion to a lower symmetry, which the calculated one lacks.", "r²SCAN puts Cu's and Ag's filled d levels too high, so such a compound's gap is typically 0.8 to 1.5 eV too narrow, and can close."], "caution": "Some of these results are doubtful; see the notes after them.", "structure": {"cell": {"a": 6.218, "c": 36.953}, "sites": [["Ag", "12c", 0, 0, 0.1702], ["Nb", "6b", 0, 0, 0], ["Nb", "18e", 0.3628, 0, 0.25], ["O", "12c", 0, 0, 0.0933], ["O", "18e", 0.7533, 0, 0.25], ["O", "36f", 0.0354, 0.2773, 0.531]], "relaxed_in": "r²SCAN", "starting_structure": "a calculated one from the Materials Project"}, "values": {"electron_frohlich_coupling": null, "electron_polaron_binding_meV": null, "electron_polaron_mass_m_e": null, "hole_frohlich_coupling": null, "hole_polaron_binding_meV": null, "hole_polaron_mass_m_e": null, "mean_longitudinal_polar_phonon_meV": null}, "ground_state": {"method": "r²SCAN", "program": "dft", "energy_above_hull_meV_per_atom": 8, "magnetic_order": "none"}, "notes_on_the_results": {"notes": ["A vibration at Γ is imaginary, at 126i cm⁻¹, so the crystal would distort. That vibration's kinetic energy is 57% O and 43% Nb. The model can't be solved with that vibration. ε∞, which doesn't depend on the vibrations, is 6.51."]}, "run_times": {"this_property": ["r²SCAN DFPT Γ-point phonons, permittivity and Born charges with their ground state (34 atoms, 49 k-points, further k-points of its own for the field's response): 2.4 min on 16 vCPUs (Intel Xeon).", "r²SCAN single point with band energies, 2 runs (34 atoms, 32 k-points, bands at 197 k-points): 38 to 55 s each on 16 vCPUs.", "r²SCAN single point with band energies, 5 runs (34 atoms, 32 k-points): from 12 s (bands at 1 k-point) to 16 s (bands at 3 k-points) on 4 vCPUs, summing to 68 s.", "Together these used 67 vCPU-minutes."]}}